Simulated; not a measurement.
{"formula": "Ag2CdSiSe3S", "space_group": "Cm", "property": "point defect", "of": {"defect": "Se vacancy", "site": ["Se", "2a", 0.6703, 0, 0.2408]}, "method": {"name": "r²SCAN+rVV10 supercell at one k-point, searched from several starting structures in PBEsol, corrected for its size, and set against HSE06's band edges", "program": "VASP 6.6.1, with our DFT code for the band edges and the permittivity, and pydefect 0.10.1 for the correction", "known_error": "Seven anion vacancies' levels were 0.6 eV from measured ones on average; formation energies were 0.5 eV off for Schottky and Frenkel pairs, nearly all in halides, and a like calculation of neutral oxygen vacancies was 0.8 eV off."}, "notes": ["Charges from +2 to −2 were calculated, in a supercell of 48 atoms whose images lie 10.8 Å apart. There, at one mean-value k-point, away from Γ, VASP relaxed 16 defect structures with PBEsol, and then, with r²SCAN+rVV10, the best at each charge that the defect held. A relaxation stops, often at its first step in the second functional, once it is predicted to gain under 4 meV more in the first or 8 meV in the second, and that gain is counted. One that runs out of steps may have up to 50 meV left. The size correction (after Kumagai and Oba) uses a static permittivity of 8.9 to 10.6 by axis. Of two sites it is on the one that is lowest at a charge of +2, by 0.04 eV in PBEsol. Its other charges were started only there, and on another site its levels may differ.", "The remaining notes are on the crystal's structure and ground state.", "r²SCAN+rVV10 puts Cu's and Ag's filled d levels too high, so such a compound's gap is typically 0.6 to 1.1 eV too narrow, and can close."], "caution": "Some of these results are doubtful; see the notes after them.", "structure": {"cell": {"a": 8.05, "b": 8.149, "c": 7.134, "beta": 123.69}, "sites": [["Ag", "4b", 0, 0.2303, 0], ["Cd", "2a", 0.5122, 0, 0.4839], ["Si", "2a", 1.0114, 0, 0.4836], ["Se", "2a", 0.6703, 0, 0.2408], ["Se", "4b", 0.1157, 0.2221, 0.7178], ["S", "2a", 0.1257, 0, 0.2758]], "relaxed_in": "r²SCAN+rVV10", "starting_structure": "a calculated one from the Open Quantum Materials Database"}, "values": {"host_band_gap_eV": 1.52, "stable_charges": [2, 0, -1, -2], "transition_levels": [{"charges": "+2/0", "above_valence_band_eV": 0.2, "below_conduction_band_eV": 1.32}, {"charges": "0/-1", "above_valence_band_eV": 1.15, "below_conduction_band_eV": 0.37}, {"charges": "-1/-2", "above_valence_band_eV": 1.45, "below_conduction_band_eV": 0.06}], "formation_energy_with_fermi_level_at_valence_band_top_eV": {"+2": 1.33, "+1": 1.85, "0": 1.73, "-1": 2.88, "-2": 4.33}, "formation_energy_with_fermi_level_in_mid_gap_eV": 1.73, "growth_for_these_energies": {"favours_the_defect": "most", "chemical_potentials_from_elements_at_0_K_eV": {"Se": -0.48}, "in_equilibrium_with": ["the phases into which the crystal would decompose, in its place", "elemental Ag", "solid Ag₈SiSe₆ from Alexandria", "solid SiSe₂ (structure by analogy)"]}, "opposite_growth": {"chemical_potentials_from_elements_at_0_K_eV": {"Se": 0.0}, "in_equilibrium_with": ["the phases into which the crystal would decompose, in its place", "elemental Se"], "adds_to_formation_energy_eV": 0.48}, "unpaired_electrons": {"+2": 0, "0": 0, "-1": 1, "-2": 0}, "capture_of_a_carrier": {"charge_before": 2, "captures": "electron", "zero_phonon_line_eV": 0.99, "relaxation_energy_eV": 0.97, "mean_phonon_energy_meV": 11, "huang_rhys_factor": 91.5, "classical_barrier_to_nonradiative_capture_eV": 0.0, "emission_peak_if_radiative_eV": null, "emission_width_at_300_K_eV": null}}, "ground_state": {"method": "r²SCAN+rVV10", "program": "our DFT code", "energy_above_hull_meV_per_atom": 43, "magnetic_order": "none"}, "notes_on_the_results": {"notes": ["Aligned by the mean electrostatic potential, HSE06's valence-band top lies 0.39 eV below r²SCAN+rVV10's, and its conduction-band bottom 0.25 eV above r²SCAN+rVV10's, whose gap is 0.88 eV with the supercell's settings. Unless it is said below, a deep level stays put while those edges move, so its depth changes by that edge's shift.", "The level (+2/0) takes more than one electron at once (negative U), and there the charge +1 lies 0.33 eV higher.", "At a charge of +2, its nearest Si (at first 2.29 Å away) moves about 0.7 Å outwards, its 2 nearest Ag (at first 2.65 Å away) move about 0.7 Å outwards, and its nearest Cd (at first 2.66 Å away) moves about 0.8 Å outwards. At a charge of 0, one Ag atom nearby moves 1.8 Å towards the site, and then has 1 Si at 2.56 Å, 1 S at 2.57 Å, 1 Ag at 2.68 Å and 1 Cd at 3.08 Å, while one other Ag atom moves 1.7 Å towards the site. At a charge of −1, with one unpaired electron and 54% of the atoms' spin on one Cd, one Si and two Ag, one Ag atom nearby moves 1.7 Å towards the site, and then has 1 S at 2.56 Å, 1 Si at 2.63 Å, 1 Ag at 2.64 Å and 1 Cd at 2.85 Å, while one other Ag atom moves 1.7 Å towards the site. At a charge of −2, one Ag atom nearby moves 1.8 Å towards the site, and then has 1 Si at 2.48 Å, 1 S at 2.69 Å, 1 Cd at 2.73 Å and 1 Ag at 2.76 Å, while one other Ag atom moves 1.0 Å towards the site.", "These energies put the crystal 43 meV per atom above its competing phases of other formulas, so it is taken as level with them, which narrows the chemical potentials' range or fixes them.", "At a charge of +2 the defect can capture an electron from the conduction-band bottom, which frees 0.99 eV. The atoms then move, by 6.1 amu^½ Å in mass-weighted distance, and give 0.97 eV to phonons, so the emission peaks at 0.02 eV. Of that relaxation, 0.07 eV is the correction for the cell's size, mostly for the ions' polarisation beyond it. The motion and its forces are only those within the cell. By the forces that set off that motion, the phonons' mean energy is 11 meV, and so the Huang–Rhys factor is 91. That makes the band 0.24 eV wide at half its height in the cold, and 0.53 eV at 300 K. The two states' parabolas cross 0.00 eV up, which is the classical barrier to capture without light. Any error in HSE06's gap passes into these energies. This capture is at the level (+2/+1), 0.53 eV above the valence-band top and 0.99 eV below the conduction-band bottom. That isn't among the levels above, since the state at a charge of +1 misses being stable by 0.33 eV where it comes nearest. In that state, with one unpaired electron and 40% of the atoms' spin on one Si, its nearest Si (at first 2.29 Å away) moves about 0.05 Å outwards, its 2 nearest Ag (at first 2.65 Å away) move about 0.7 Å outwards, and its nearest Cd (at first 2.66 Å away) moves about 0.8 Å outwards. Stiff modes rule the phonons' mean energy, so the Huang–Rhys factor is a lower bound. By these energies so much of what the capture frees goes to phonons that it would hardly give light, so its peak and width are only for information. In our tests in GaN, this method's emission peaks were 0.15 to 0.9 eV too low.", "That near the valence-band top, and at so high a charge, (+2/0) may not lie in the gap at all, given the error of the correction for the cell's size. That near the conduction-band bottom, and at so high a charge, (−1/−2) may not lie in the gap at all, given the error of the correction for the cell's size.", "The level (+2/0) lies inside r²SCAN's own valence band, and would leave the gap if it moved with that edge to HSE06's. The level (−1/−2) lies inside r²SCAN's own conduction band, and would leave the gap if it moved with that edge to HSE06's. Only the nearest neighbours are listed, so longer bonds may be left out."]}, "run_times": {"this_property": ["Our DFT code, r²SCAN single point, 2 runs (8 atoms): 14 s (60 k-points) and 16 s (200 k-points) on 4 vCPUs.", "Our DFT code, r²SCAN single point with band energies, 3 runs (8 atoms): from 15 s (128 k-points, bands at 10 k-points) to 46 s (128 k-points, bands at 173 k-points) on 4 vCPUs, summing to 81 s.", "Our DFT code, HSE06 single point with band energies (8 atoms, 75 k-points, bands at 2 k-points): 1.7 min on 16 vCPUs (AMD EPYC).", "Our DFT code, r²SCAN DFPT Γ-point phonons, permittivity and Born charges with their ground state (8 atoms, 128 k-points, 432-point k-mesh for the density and further k-points of its own for the field's response): 2.0 min on 16 vCPUs (AMD EPYC).", "pydefect, finite-size charge corrections, 19 runs: 2 to 3 s each on 4 vCPUs (AMD EPYC), summing to 51 s.", "Its runs, timed or not, include those on the perfect crystal, and any on an element, but not those behind its hull of competing phases."]}}